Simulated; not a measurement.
{"formula": "ZrTaB3", "space_group": "Cmcm", "property": "plasma frequency and Fermi velocity", "method": {"name": "r²SCAN", "program": "The DFT code and BoltzTraP2 26.3.1", "known_error": "In our tests on 28 metals, its plasma frequencies missed the measured ones by 13% in the median and were mostly too high, most of all in the magnets Fe and FeSn, at 1.7 and 2.6 times the measured."}, "notes": ["BoltzTraP2 interpolated the bands from 2256 irreducible k-points. The sums over the Fermi surface are at 300 K, without spin–orbit coupling. The plasma frequency is Drude's, unscreened. All electrons are taken to have one mean free path λ, which isn't calculated. Correlations that make electrons heavier are left out."], "values": {"plasma_frequency_eV": 4.19, "rms_fermi_velocity_1e5_m_per_s": 7.19, "resistivity_times_mean_free_path_1e-16_ohm_m2": 21.2, "lowest_plasma_frequency_eV": 3.88, "highest_plasma_frequency_eV": 4.65, "resistivity_times_mean_free_path_along_best_axis_1e-16_ohm_m2": 17.1, "resistivity_times_mean_free_path_along_worst_axis_1e-16_ohm_m2": 25.4}, "structure": {"cell": {"a": 3.42, "b": 19.655, "c": 3.165}, "sites": [["Zr", "4c", 0, 0.0704, 0.25], ["Ta", "4c", 0, 0.7955, 0.25], ["B", "4c", 0, 0.3826, 0.25], ["B", "4c", 0, 0.4765, 0.25], ["B", "4c", 0, 0.6675, 0.25]], "relaxed_in": "r²SCAN", "starting_structure": "a calculated one, made by putting other elements into a structure from the Materials Project or the Crystallography Open Database and relaxing it with the learned potential PET-OMat"}, "ground_state": {"method": "r²SCAN", "program": "dft", "energy_above_hull_meV_per_atom": 29, "magnetic_order": "none"}, "notes_on_the_results": {"notes": ["The plasma frequency is 4.65 eV along c, 4.01 along a and 3.88 along b, with a root mean square of 4.19. On their own k-mesh, these sums have 0.14 states per eV and atom at the Fermi level.", "The resistivity times λ is 17.1 × 10⁻¹⁶ Ω m² along c, 23.0 along a and 25.4 along b, with a harmonic mean of 21.2."]}, "run_times": {"this_property": ["r²SCAN single point with band energies (10 atoms, 384 k-points, bands at 134 k-points): 17 s on 4 vCPUs (AMD EPYC).", "r²SCAN single point with band energies, 6 runs (10 atoms, 384 k-points): from 8 s (bands at 345 k-points) to 24 s (bands at 2,256 k-points) on 16 vCPUs (AMD EPYC), summing to 72 s.", "BoltzTraP2, band interpolation and Boltzmann transport, 4 runs (10 atoms): from 9 s (4 bands, 134 irreducible k-points) to 31 s (5 bands, 2,256 irreducible k-points) on 4 vCPUs, summing to 64 s.", "Together these used 25 vCPU-minutes."]}}